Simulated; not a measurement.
{"title": "A matched pair for the selective deposition of Ru: Ru(EtCp)₂, with butanal as the inhibitor, on TaN(100) and on SiOCH", "precursor": "Ru(EtCp)₂ [bis(ethylcyclopentadienyl)ruthenium]", "inhibitor": "butanal", "series": ["Selective deposition: Ru(EtCp)₂ [bis(ethylcyclopentadienyl)ruthenium], after butanal, on two surfaces. The first is each member in turn, and the second is methylated amorphous SiO₂ (a model of SiOCH), with 2.8 Si–CH₃ and 1.4 OH per nm²", "Selective deposition: Ru(EtCp)₂ [bis(ethylcyclopentadienyl)ruthenium], after each inhibitor, on two surfaces. The first is bare cubic TaN(100), distorted, and the second is methylated amorphous SiO₂ (a model of SiOCH), with 2.8 Si–CH₃ and 1.4 OH per nm²"], "method": "Plane-wave PAW DFT, on periodic slabs. Learned potentials quenched any glass and proposed the poses and paths, and r²SCAN+rVV10 refined the lowest, so it gives the structures, bond lengths and charges. The other functionals' energies are single points on those structures, with hybrids only where the slab has a gap. A lower pose or path may exist, and only a few sorts of first reaction were searched. On a layer those were up to three sorts at what is left of the surface, and one attack on the inhibitor.", "known_errors": "Such calculations failed our test of whether they predict a measured selectivity. A kinetic rule, which we fixed beforehand, turned their energies into a call of growth on one surface, on the other, or with no selectivity. It was right for 22 of 50 published cases (44%), where always saying “no selectivity” is right for 25. Of the 25 selective cases it got 6 and had 3 backwards, and it called 9 of the other 25 selective. Where all the functionals agreed it was right for 19 of 38. On 24 further cases it got 11, as does that same guess. This tests the slabs, the energies and that rule together, and says nothing of any one energy's accuracy. The simpler comparisons of rates that are given here weren't tested themselves, and neither they nor the methods' agreement should be read as a forecast of whether or where a film grows. Each surface is one small, ideal patch, which is taken to stay as it is. A rate is that of the most reactive site that was found, however scarce, so a face with few such sites can seem as reactive as one with many. Steps, grain boundaries, dirt, later reactions, the precursor's decomposition in the gas and the growth of nuclei are left out, so a ratio of first steps' rates isn't a film's selectivity. This method's transition states missed our check against measurements: r²SCAN+rVV10 put 18 of 19, mostly of small molecules on silicon and metals, lower against the gas than experiments do, and was off by 0.38 eV on average (76% of their mean size, or 3.7 decades in a rate at 250 °C), and rev-vdW-DF2 by 0.30 eV (59%). A second check judged r²SCAN+rVV10's mean errors by pass marks that we fixed beforehand. Its measurements are mostly of small molecules, and its desorptions mostly of weakly bound ones, near 200 K. The 55 free-energy barriers to desorption from metals were 22% off, mostly too high, which passes, but is no better than guessing one value for all (rev-vdW-DF2 was 30% off, mostly too low, and misses). Without Au and Ag r²SCAN+rVV10's error is 32%, which would miss. The 31 on bare oxides and graphite were 18% off, which passes (rev-vdW-DF2 was 29% off, and misses). The 20 prefactors of desorption were 1.5 decades off, mostly too high, which only just passes, but is no better than guessing one value for all. The 16 free-energy barriers to a first reaction on metals were 26% off, mostly too low, which misses (rev-vdW-DF2 was 26% off, mostly too low, and misses). The 14 free-energy barriers to a layer's decomposition on metals were 51% off, mostly too high, which misses, and is no better than guessing one value for all (rev-vdW-DF2 was 50% off, and misses). The worst was four times too high, in a perfect layer that left its fragments no free site, and 3 more layers gave no value. The 10 chances that a precursor reacts at a collision were 4.2 decades off, too high in 8, which misses, and is no better than guessing one value for all (rev-vdW-DF2 was 4.0 decades off, too high in 8, and misses). About half of those references are our estimates from the dose that saturates a face, whereas the calculation is for its best site. The 12 chances that H₂ or CH₄ reacts at a collision with a metal were 1.6 decades off, too high in 12, which passes (rev-vdW-DF2 was 1.0 decades off, too high in 10, and passes). The 43 full layers' densities were 27% off, which misses. On metals the outcome was right for 42 of 43 molecules that react on heating, and 18 of 27 that leave whole, which misses. Another 5 of its slowest cases hadn't ended. No rate was checked for a precursor of Mo, Ru or Hf, on a native oxide, or for any precursor on a layer. The TaN(100) slab isn't in its lowest form. The values here count from the slab as it was prepared, unless they say otherwise. We didn't test whether a state has taken a lower form. Our TaN(100) has only three planes, which may be too few. The SiOCH slab may not be in its lowest form. ", "definitions": "Energies are electronic ones, in eV, with no zero-point term. A binding energy, a top and a reaction energy count from the surface and the molecule apart, and are negative where they lie lower. A reaction's top is its highest saddle, or what stands in for one, and its products may lie higher still. Its barrier is that top above the whole molecule's bound state, as it's given. No barrier was searched between that state and the gas or a path's start, so the desorption barrier is taken as the binding's size. A reaction's values are those of the site where its path was followed, and its product may lie lower at another. A table of the fastest reaction's rates takes each method's own fastest at each temperature. But on a layer each reaction's way in from the gas was followed too, and gives the top where it's the harder step. A star marks what is bound to the surface, and ·H a molecule or ligand that has taken up a hydrogen.", "rates": {"about": "Rates are by transition-state theory, from each named method's energies on r²SCAN+rVV10's structures, with a value for each temperature. The spread is the range of the methods' logarithms. rev-vdW-DF2 and optB88-vdW are close kin, so their agreement shows little. Gases are ideal, with their translation, rigid rotation, symmetry number and spin. Calculated vibrations are r²SCAN+rVV10's harmonic ones, of the whole molecule and of the surface's light atoms that it engages. A small imaginary one counts as real, and any under 50 cm⁻¹ is raised to that. Estimated vibrations come from a rule of ours, which turns a gas's rigid motions into soft vibrations and is fitted to calculated ones, so their prefactors are only typical ones. On 919 calculated states, most of them outside that fit, it misses the free energy's thermal part by 12% on average (about 13-fold in a rate at 280 °C), and by far more with bulky ligands, so it's shifted to match a like calculated state where there is one. For a bulky precursor that is bonded or reacting on an insulator's layer, that shift instead comes from fits of ours to how tightly its structure is held, made on about 4,000 calculated states. With each face left out in turn, they miss those states' thermal part by 5% on average (about threefold in a rate at 250 °C). They're less sure in the most crowded states, and at a top that is no saddle. On a conductor's layer the same fits are used, and are less sure, since they were made on insulators. They're corrected there by half of their mean miss on the clean face, for that precursor or else for others. Every site is taken to cover 0.2 nm², to match the calculated one, to ignore its neighbours and to trap each molecule that strikes it while it's empty. Desorption follows from that by detailed balance. “At once” marks a constant over kT/h, about 10¹³ s⁻¹, where this theory fails and no spread is given. A reaction's rate is how fast an unreacted site is converted for good, if that were its only reaction. A product can fall back until its by-product leaves, or until a further step uses it up, which is assumed to take a second. Only the time that a site spends unreacted is counted, so a rate can exceed that step's. An H atom that splits off an arriving molecule on a metal is assumed not to return. The rate includes the wait for a molecule, so it can't exceed the collisions, and methods that all reach that limit may still differ on the barrier. Tunnelling, other conformers and a weakly bound molecule's free gliding are left out, so the spread isn't the whole error. These are single steps on an ideal face, and not rates of growth.", "celsius": [150, 250, 350], "pressures_Pa": {"inhibitor": 100}}, "surfaces": {"TaN(100)": {"is": "bare cubic TaN(100), distorted", "note": "Real cubic TaN has vacancies. This perfect, thin slab distorts, which lifts one top N in four and lowers the energy by about 0.17 eV for each top Ta. That pattern is this cell's, not a measured one, and an adsorbate can change it.", "work_function_eV": {"r²SCAN+rVV10": 3.34}}, "SiOCH": {"is": "methylated amorphous SiO₂ (a model of SiOCH), with 2.8 Si–CH₃ and 1.4 OH per nm²", "note": "This is one patch of 1.5 nm² of one glass, whose sites differ from each other and from other patches'. It has strained small rings, and hollows about 5 Å deep. Its methyls are all on top, where a real low-k film also has them inside, and often pores.", "slab's_band_edges_from_the_vacuum_eV": {"r²SCAN+rVV10": {"highest_filled": -7.73, "lowest_empty": -1.43}, "HSE06-D3(BJ)": {"highest_filled": -8.57, "lowest_empty": -1.24}}}}, "precursor_on_the_clean_surfaces": {"TaN(100)": {"cell": "1.54 nm², 96 atoms before the gas, 3×3 k-points and 510 eV", "doubts": ["Some of these results are doubtful; see the notes after them."], "whole_molecule": {"held_by": "no bond or hydrogen bond, going by distances", "shortest_distances_Å": {"its H to the face's Ta": 2.38}, "bader_charge_of_the_bound_molecule_e": -0.04, "binding_energy_eV": {"r²SCAN+rVV10": -1.19, "rev-vdW-DF2": -0.9, "optB88-vdW": -1.09, "spread": "0.29 eV (24%)"}, "vibrations": "calculated", "desorption": {"log10_prefactor_per_second_at_250_C": 17.5, "log10_rate_constant_per_second": {"r²SCAN+rVV10": [4.3, 8.5], "rev-vdW-DF2": [7.7, 9.6, 10.9], "optB88-vdW": [5.4, 7.8, 9.3]}}}, "fastest_reaction_by_r²SCAN+rVV10_at_250_C": {"equation": "Ru(EtCp)₂ → Ru(EtCp)* + EtCp*", "doubts": ["Some of these results are doubtful; see the notes after them."], "sort": "scission of its Ru–EtCp bond", "lengths_at_its_top_Å": {"Ru–C, parting": 2.4}, "bader_charge_of_the_gas's_atoms_at_its_end_e": -1.03, "barrier_eV": {"rev-vdW-DF2": 0.94, "optB88-vdW": 0.84}, "vibrations": "calculated", "log10_prefactor_per_second_at_250_C": 12.4, "notes_on_the_results": {"doubts": ["One of its bonds parts where no saddle was located, so its saddle is that of another stage.", "Its reaction energy is that of a lower form of the product, to which no way was calculated."]}}, "log10_rate_of_the_fastest_reaction_per_site_per_second": {"rev-vdW-DF2": [-2.0, -1.7], "optB88-vdW": [0.9, 0.6]}, "other_reactions": [{"equation": "Ru(EtCp)₂ → C₁₄H₁₇Ru* + H*, by C–H scission, on the face's metal atoms", "doubts": ["Some of these results are doubtful; see the notes after them."], "notes_on_the_results": {"doubts": ["Its reaction energy is that of a lower form of the product, to which no way was calculated."]}}, {"equation": "Ru(EtCp)₂ → C₁₄H₁₇Ru* + H*, by C–H scission, with the H going to the face's N", "notes_on_the_results": {"doubts": ["At 250 °C its product mostly falls back."]}}], "notes_on_the_results": {"doubts": ["The single point of the bound molecule has a force of 0.10 eV/Å, where the run that made its structure had 0.02. That run had no spin, and the single point has moments."]}}, "SiOCH": {"cell": "1.45 nm², 109 atoms before the gas, 1×1 k-points and 540 eV", "whole_molecule": {"held_by": "no bond or hydrogen bond, going by distances", "shortest_distances_Å": {"its C to the face's H": 2.1}, "bader_charge_of_the_bound_molecule_e": 0.03, "binding_energy_eV": {"r²SCAN+rVV10": -0.84, "rev-vdW-DF2": -0.77, "optB88-vdW": -1.1, "HSE06-D3(BJ)": -0.97, "ωB97M-V": -0.9, "spread": "0.33 eV (39%)"}, "vibrations": "calculated", "desorption": {"log10_prefactor_per_second_at_250_C": 17.3, "log10_rate_constant_per_second": {"r²SCAN+rVV10": [8.6, 11.4], "rev-vdW-DF2": [9.3, 10.9, 11.9], "optB88-vdW": [5.5, 7.8, 9.3], "HSE06-D3(BJ)": [7.0, 9.0], "ωB97M-V": [7.8, 9.6, 10.8]}}}, "fastest_reaction_by_r²SCAN+rVV10_at_250_C": {"equation": "O–H* + Ru(EtCp)₂ → O–Ru(EtCp)* + EtCpH", "doubts": ["Some of these results are doubtful; see the notes after them."], "sort": "exchange of its EtCp with the face's O–H", "lengths_at_its_top_Å": {"O–H, parting": 1.24, "Ru–O, forming": 2.17}, "barrier_eV": {"r²SCAN+rVV10": 2.02, "rev-vdW-DF2": 1.98, "optB88-vdW": 1.91, "HSE06-D3(BJ)": 2.21, "ωB97M-V": 2.35, "spread": "0.44 eV (22%)"}, "reaction_energy_with_the_by_product_in_the_gas_eV": {"r²SCAN+rVV10": 1.98, "rev-vdW-DF2": 1.89, "optB88-vdW": 1.57, "HSE06-D3(BJ)": 1.96, "ωB97M-V": 2.02, "spread": "0.45 eV (23%)"}, "desorption_barrier_of_the_by_product_eV": {"r²SCAN+rVV10": 1.73, "rev-vdW-DF2": 1.62, "optB88-vdW": 1.71, "HSE06-D3(BJ)": 1.57, "ωB97M-V": 1.57, "spread": "0.16 eV (9%)"}, "vibrations": "calculated", "log10_prefactor_per_second_at_250_C": 12.2, "notes_on_the_results": {"doubts": ["A stretch of its way has no located saddle, and a higher one may lie there."]}}, "log10_rate_of_the_fastest_reaction_per_site_per_second": {"r²SCAN+rVV10": [-18.6, -14.5, -11.5], "rev-vdW-DF2": [-17.8, -13.6, -10.9], "optB88-vdW": [-13.9, -10.6, -8.3], "HSE06-D3(BJ)": [-18.7, -14.3, -11.4], "ωB97M-V": [-19.5, -15.1]}}}, "inhibitor_on_the_clean_surfaces": {"TaN(100)": {"cell": "1.54 nm², 96 atoms before the gas, 3×3 k-points and 540 eV", "doubts": ["Some of these results are doubtful; see the notes after them."], "whole_molecule": {"held_by": "1 bond between its O and the face's Ta and 1 bond between its C and the face's Ta", "shortest_distances_Å": {"its O to the face's Ta": 1.91, "its C to the face's Ta": 2.27}, "its_most_stretched_bond": "C–O, by 21%", "bader_charge_of_the_bound_molecule_e": -1.06, "binding_energy_eV": {"r²SCAN+rVV10": -2.88, "rev-vdW-DF2": -2.28, "optB88-vdW": -2.6, "spread": "0.60 eV (21%)"}, "vibrations": "calculated", "desorption": {"log10_prefactor_per_second_at_250_C": 19.4, "log10_rate_constant_per_second": {"r²SCAN+rVV10": [-14.2, -7.7, -3.4], "rev-vdW-DF2": [-7.1, -2.0], "optB88-vdW": [-10.9, -5.1, -1.2]}}}, "fastest_reaction_by_r²SCAN+rVV10_at_250_C": {"equation": "butanal → C₄H₇O* + H*, by C–H scission, on the face's metal atoms", "doubts": ["Some of these results are doubtful; see the notes after them."], "sort": "scission of one of its C–H bonds on the face's metal atoms", "lengths_at_its_top_Å": {"C–H, parting": 1.73}, "bader_charge_of_the_gas's_atoms_at_its_end_e": -1.14, "reaction_energy_eV": {"r²SCAN+rVV10": -2.38, "rev-vdW-DF2": -1.95, "optB88-vdW": -2.15, "spread": "0.43 eV (18%)"}, "vibrations": "calculated and estimated", "log10_prefactor_per_second_at_250_C": 14.4, "notes_on_the_results": {"doubts": ["By r²SCAN+rVV10 at 250 °C its H could return within a second, so its rate holds only if that H is carried off.", "Another proposed path, which might be lower, came to nothing in DFT."]}}, "other_reactions": [{"equation": "butanal → C₄H₇O* + H*, by C–H scission, with the H going to the face's N", "no_result": "DFT followed it, but its top, its product or its rate was unsound, so its values are left out. As calculated it wasn't clearly faster than those that are given, though it might be."}], "notes_on_the_results": {"doubts": ["The bound molecule has a bond far longer than in the gas (C–O, by 21%), so it's only loosely called whole.", "The single point of the bound molecule, whose energy is the one used, lies 0.05 eV below the run that made its structure, so the two are probably in different electronic states."]}}, "SiOCH": {"cell": "1.45 nm², 109 atoms before the gas, 1×1 k-points and 540 eV", "whole_molecule": {"held_by": "1 hydrogen bond between its O and the face's H", "shortest_distances_Å": {"its O to the face's H": 1.72}, "bader_charge_of_the_bound_molecule_e": 0.03, "binding_energy_eV": {"r²SCAN+rVV10": -0.84, "rev-vdW-DF2": -0.8, "optB88-vdW": -1.0, "HSE06-D3(BJ)": -0.9, "ωB97M-V": -0.87, "spread": "0.20 eV (24%)"}, "vibrations": "calculated", "desorption": {"log10_prefactor_per_second_at_250_C": 17.4, "log10_rate_constant_per_second": {"r²SCAN+rVV10": [8.7, 11.5], "rev-vdW-DF2": [9.2, 10.8, 11.8], "optB88-vdW": [6.7, 8.8, 10.1], "HSE06-D3(BJ)": [8.0, 9.8, 11.0], "ωB97M-V": [8.3, 10.1, 11.2]}}}, "fastest_reaction_by_r²SCAN+rVV10_at_250_C": {"equation": "O–H* + butanal → O–(butanal·H)*", "sort": "addition of the face's O–H across its C=O bond", "lengths_at_its_top_Å": {"O–H, parting": 1.73, "H–O, forming": 1.01, "C–O, forming": 2.22}, "bader_charge_of_the_gas's_atoms_at_its_end_e": 0.02, "reaction_energy_eV": {"r²SCAN+rVV10": -0.83, "rev-vdW-DF2": -0.73, "optB88-vdW": -0.87, "HSE06-D3(BJ)": -0.9, "ωB97M-V": -0.85, "spread": "0.17 eV (20%)"}, "vibrations": "calculated", "log10_prefactor_per_second_at_250_C": 12.2}, "other_reactions": [{"equation": "butanal → C₄H₈O(CH₃)*, with what it took from the face in brackets", "r²SCAN+rVV10": {"reaction_energy_eV": -1.7}}]}}, "inhibitor_layers": {"TaN(100)": {"form": "a layer of whole butanal molecules (butanal → butanal*)", "doubts": ["Some of these results are doubtful; see the notes after them."], "molecules_in_the_cell": 6, "molecules_per_nm2": 3.9, "height_Å": 4.5, "bonds_to_the_face": {"C–Ta": {"for_each_molecule": 1.0, "mean_Å": 2.27}, "O–Ta": {"for_each_molecule": 1.0, "mean_Å": 1.92}}, "share_of_the_face_hidden_from_above": 0.96, "widest_opening_from_above_Å": 0.8, "widest_opening_with_one_missing_Å": 2.7, "energy_of_adding_the_first_eV": {"r²SCAN+rVV10": -2.69, "rev-vdW-DF2": -2.3, "optB88-vdW": -2.45, "spread": "0.39 eV (14%)"}, "notes_on_the_results": {"doubts": ["The program warned of the clean slab (uncompensated moments).", "The single point of the layer with a hole lies 0.05 eV below its relaxation's last energy, so the two are in unlike electronic states."]}}, "SiOCH": {"no_layer": "No layer was built, since by r²SCAN+rVV10 the whole molecule leaves within a second even at 100 °C, and no reaction that was found would leave a lasting product within an hour at 1 kPa and up to 400 °C."}}, "precursor_on_a_full_layer": {"TaN(100)": {"note": "These take the layer as given, though r²SCAN+rVV10 doesn't show it to stay at 350 °C.", "cell": "1.54 nm², with 174 atoms in the slab and its layer, 3×3 k-points and a cutoff of 540 eV", "not_searched": ["No attack on the inhibitor was searched, since none of the usual sorts suits it and this precursor.", "The clean face's reaction Ru(EtCp)₂ → C₁₄H₁₇Ru* + H*, by C–H scission, with the H going to the face's N wasn't searched here."], "whole_molecule": {"held_by": "no bond or hydrogen bond, going by distances", "shortest_distances_Å": {"its C to an inhibitor's H": 2.51}, "height_of_its_Ru_above_the_undisturbed_layer's_highest_heavy_atom_Å": 1.9, "bader_charge_of_the_bound_molecule_e": 0.01, "binding_energy_eV": {"r²SCAN+rVV10": -0.68, "rev-vdW-DF2": -0.6, "optB88-vdW": -0.88, "spread": "0.28 eV (41%)"}, "vibrations": "estimated", "desorption": {"log10_prefactor_per_second_at_250_C": 18.2, "log10_rate_constant_per_second": {"r²SCAN+rVV10": [11.4, 12.7, "at once"], "rev-vdW-DF2": [12.4, "at once", "at once"], "optB88-vdW": [9.1, 10.8, 12.0], "spread": [3.3, null, null]}}}, "fastest_reaction_by_r²SCAN+rVV10_at_250_C": {"equation": "Ru(EtCp)₂ → C₁₄H₁₇Ru* + H*, by C–H scission, on the face's metal atoms", "doubts": ["Some of these results are doubtful; see the notes after them."], "sort": "scission of one of its C–H bonds on the face's metal atoms", "lengths_at_its_top_Å": {"C–H, parting": 1.55}, "vibrations": "estimated", "log10_prefactor_per_second_at_250_C": 12.3, "notes_on_the_results": {"doubts": ["By r²SCAN+rVV10 at 250 °C its H could return within a second, so its rate holds only if that H is carried off.", "Its saddle wasn't followed down to the reactants and the products.", "The search took the layer to a lower form. Relaxed alone in r²SCAN+rVV10, it lies 0.49 eV lower for the reaction's top, and that energy counts from it. No barrier to the layer's change was calculated.", "The single point of the reaction's top lies 0.08 eV below the run that made its structure, so the two are probably in different electronic states."]}}}}, "precursor_on_a_layer_with_one_molecule_missing": {"TaN(100)": {"note": "These take the layer as given, though r²SCAN+rVV10 doesn't show it to stay at 350 °C.", "cell": "1.54 nm², with 161 atoms in the slab and its layer, 3×3 k-points and a cutoff of 540 eV", "not_searched": ["No attack on the inhibitor was searched, since none of the usual sorts suits it and this precursor.", "The clean face's reaction Ru(EtCp)₂ → C₁₄H₁₇Ru* + H*, by C–H scission, with the H going to the face's N wasn't searched here."], "whole_molecule": {"held_by": "no bond or hydrogen bond, going by distances", "shortest_distances_Å": {"its Ru to an inhibitor's H": 3.06}, "height_of_its_Ru_above_the_undisturbed_layer's_highest_heavy_atom_Å": 1.6, "bader_charge_of_the_bound_molecule_e": 0.01, "binding_energy_eV": {"r²SCAN+rVV10": -0.94, "rev-vdW-DF2": -0.81, "optB88-vdW": -1.13, "spread": "0.32 eV (34%)"}, "vibrations": "estimated", "desorption": {"log10_prefactor_per_second_at_250_C": 18.2, "log10_rate_constant_per_second": {"r²SCAN+rVV10": [8.4, 11.6], "rev-vdW-DF2": [9.9, 11.5, 12.6], "optB88-vdW": [6.0, 8.4]}}}, "fastest_reaction_by_r²SCAN+rVV10_at_250_C": {"equation": "Ru(EtCp)₂ → C₁₄H₁₇Ru* + H*, by C–H scission, on the face's metal atoms", "doubts": ["Some of these results are doubtful; see the notes after them."], "sort": "scission of one of its C–H bonds on the face's metal atoms", "lengths_at_its_top_Å": {"C–H, parting": 1.56}, "barrier_eV": {"r²SCAN+rVV10": 1.42, "rev-vdW-DF2": 1.44, "optB88-vdW": 1.48, "spread": "0.06 eV (4%)"}, "reaction_energy_eV": {"r²SCAN+rVV10": -0.5, "rev-vdW-DF2": -0.19, "optB88-vdW": -0.57, "spread": "0.38 eV (76%)"}, "vibrations": "estimated", "notes_on_the_results": {"doubts": ["By r²SCAN+rVV10 at 250 °C its H could return within a second, so its rate holds only if that H is carried off."]}}, "log10_rate_of_the_fastest_reaction_per_site_per_second": {"r²SCAN+rVV10": [-5.2], "rev-vdW-DF2": [-8.4, -7.2, -6.3], "optB88-vdW": [-5.0, -4.5, -4.0]}}}, "comparison": {"about": "These are calculated steps on ideal slabs, and no forecast of whether or where a film grows, even where the methods agree. A rule that we built on such steps called 22 of 50 published cases of selective deposition rightly (44%), where always saying “no selectivity” gets 25. What follows comes from the same states as the rates above. The precursor's uptake is how often an empty site gains it for at least a second. Where the bound molecule stays that long, every collision is assumed to count, less any that a calculated saddle before that state turns back. Otherwise it's the collisions times the chance of its likeliest reaction that leaves its central atom there. It has a range where a product can fall back or carry that atom off, or where the whole molecule, if it ignored its neighbours, would fill most sites but leaves within a second, as the further step that uses that state up takes a second or no time. Where r²SCAN+rVV10 has a by-product leave within that second, its calculated exit is the further step, and gives no range. By our own criterion the inhibitor stays where a lone molecule takes the layer's form within 100 s at 100 Pa, and then can't return to the gas within a second. A form that loses an H to a metal, or an acidic one to a bare metallic nitride's N or a metal's adsorbed O (whose hop to the metal is assumed), stays instead unless it's over 0.2 eV uphill in free energy, with that H adsorbed or gone as H₂ at 0.1 Pa, and always where we lack the H's energy. The layer is then taken to be complete, unless heat removes one of its molecules, or takes one over the top of a scission on a metal (other than a β hydrogen's), within a second, which may only thin it, and the precursor then has no rate. Nor has it where a form that wouldn't last crosses such a top, or loses one of two fragments other than H, sooner than it returns to the gas. Otherwise, where no form stays the surface is taken to be clean, though a few molecules may still break there, and where only another form does, whose layer wasn't calculated, the precursor has no rate. A layer is full by our own cut-off on what a further molecule gains, and a missing molecule's site is as it was before the inhibitor came. Further bonds, cross-links and reactions of a molecule's leftover ligands are left out, and only a few sorts of loss were searched. A form that has given off a by-product is assumed not to return, though on a hydroxylated oxide it might, by taking a neighbouring OH's proton.", "the_inhibitor's_fate": {"TaN(100)": {"r²SCAN+rVV10": ["stays", "stays", "is thinned by heat"], "rev-vdW-DF2": ["stays", "is thinned by heat", "stays in another form"], "optB88-vdW": ["stays", "stays", "is thinned by heat"]}, "SiOCH": {"r²SCAN+rVV10": ["reacts too slowly to stay", "reacts too slowly to stay", "reacts too slowly to stay"], "rev-vdW-DF2": ["reacts too slowly to stay", "reacts too slowly to stay", "reacts too slowly to stay"], "optB88-vdW": ["reacts too slowly to stay", "reacts too slowly to stay", "reacts too slowly to stay"], "HSE06-D3(BJ)": ["reacts too slowly to stay", "reacts too slowly to stay", "reacts too slowly to stay"], "ωB97M-V": ["reacts too slowly to stay", "reacts too slowly to stay", "reacts too slowly to stay"]}}, "log10_of_the_precursor's_uptake_on_TaN(100)_over_that_on_SiOCH": {"without the inhibitor": {"r²SCAN+rVV10": ["16.7 to 20.6"], "rev-vdW-DF2": ["12.9 to 15.9", 11.8, 9.2], "optB88-vdW": ["11.7 to 15.4", 11.5, 8.9]}}, "at_250_C": {"the inhibitor": "By r²SCAN+rVV10, on TaN(100) the inhibitor stays, and on SiOCH it reacts too slowly to stay. On TaN(100) the full layer's last molecule desorbs in about 10^1 s. On TaN(100) no rate is given for the layer's loss by H₂. By rev-vdW-DF2, on TaN(100) it is thinned by heat.", "without the inhibitor": "By r²SCAN+rVV10, on TaN(100) the precursor is taken up by reacting (Ru(EtCp)₂ → Ru(EtCp)* + EtCp*), at about 10^1 s⁻¹. On TaN(100) part of that reaction's way has no calculated top, so the rate may be too high. On SiOCH the precursor is taken up by reacting (O–H* + Ru(EtCp)₂ → O–Ru(EtCp)* + EtCpH), at under 10^-10 s⁻¹. On SiOCH part of that reaction's way has no calculated top, so the rate may be too high. Its calculated uptake is at least tenfold faster on TaN(100) by all 3 methods."}}, "run_times": {"about": "Measured hours of all the calculations that this pair draws on, most of which other records share. A card is a GPU.", "programs": ["dft", "dft", "PET-MAD-S 1.6.0", "dft-python", "simple-dftd3 1.7"], "r²SCAN+rVV10": {"core_hours": 6686.38, "card_hours": 0.04}, "rev-vdW-DF2": {"core_hours": 368.1}, "optB88-vdW": {"core_hours": 390.36}, "HSE06-D3(BJ)": {"core_hours": 0.17, "card_hours": 0.06}, "ωB97M-V": {"core_hours": 0.41, "card_hours": 0.14}, "searches, and other runs": {"core_hours": 1080.68, "card_hours": 0.19}}}